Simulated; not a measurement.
{"formula": "Sr3Ag2Sc2O5S2", "space_group": "I4/mmm", "property": "lattice thermal conductivity", "of": {"temperature_K": 300}, "method": {"name": "harmonic phonons by finite displacements in r²SCAN", "program": "Our DFT code for the forces and phonopy 4.13 for the interpolation, with our own scripts for the force constants and sums", "known_error": "In our tests of r²SCAN, 11 of 136 crystals with a measured structure had an imaginary mode, and in 7 crystals whose lowest mode was at 20i to 73i cm⁻¹, VASP's lay within 9 cm⁻¹ of it."}, "notes": ["Wavevectors q are in the reciprocal axes of the conventional cell.", "The remaining notes are on the crystal's structure and ground state.", "r²SCAN puts Cu's and Ag's filled d levels too high, so such a compound's gap is typically 0.8 to 1.5 eV too narrow, and can close."], "values": {"conductivity_W_per_m_K": null}, "structure": {"cell": {"a": 4.109, "c": 27.168}, "sites": [["Ag", "4d", 0, 0.5, 0.25], ["Sr", "2a", 0, 0, 0], ["Sr", "4e", 0, 0, 0.1368], ["Sc", "4e", 0, 0, 0.4275], ["O", "2b", 0, 0, 0.5], ["O", "8g", 0, 0.5, 0.0816], ["S", "4e", 0, 0, 0.3136]], "relaxed_in": "r²SCAN", "starting_structure": "a calculated one from the Open Quantum Materials Database"}, "ground_state": {"method": "r²SCAN", "program": "our DFT code", "energy_above_hull_meV_per_atom": 60, "magnetic_order": "none"}, "notes_on_the_results": {"notes": ["No conductivity was calculated, since the Boltzmann equation needs every phonon to be real.", "There are imaginary modes at 1 of the 4 wavevectors that were calculated. The lowest calculated mode is 65i cm⁻¹ at q = (1/2, 1/2, 0). It has 81% of its kinetic energy on O and 16% on Sr. O moves furthest. So the crystal would distort at 0 K, unless zero-point motion prevents it. Heat can make such a structure stable, which harmonic phonons can't show."]}, "run_times": {"this_property": ["Our DFT code, r²SCAN single point (14 atoms, 200 k-points): 33 s on 4 vCPUs (Intel Xeon).", "Our DFT code, r²SCAN single point, 42 runs: from 21 s (14 atoms, 200 k-points) to 2.0 min (28 atoms, 100 k-points) on 16 vCPUs (Intel Xeon), summing to 34 min.", "Our DFT code, r²SCAN DFPT permittivity and Born charges with their ground state (14 atoms, 81 k-points, further k-points of its own for the field's response): 31 s on 16 vCPUs (Intel Xeon).", "phonopy, phonon spectrum and thermal properties from given force constants (14 atoms): 4 s on 4 vCPUs (AMD EPYC).", "phonopy, phonon density of states from given force constants (14 atoms): 3 s on 4 vCPUs (AMD EPYC).", "Together these used 9.1 vCPU-hours."]}}